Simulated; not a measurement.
{"formula": "RbZnMoF6", "space_group": "Imma", "property": "Bader charges", "method": {"name": "r²SCAN+U (U = 2.7 eV on Mo), with Bader's analysis of the density", "program": "our DFT code", "known_error": "In our tests on over 100 crystals, our DFT code's and VASP's mean charges of an element differed by 0.01 e in the median, and by about 0.3 e at most, in perchlorates, where our DFT code's match a calculation with all the electrons."}, "notes": ["A Bader charge is not an oxidation state: in a salt it's usually smaller, and in an alloy it also counts how the atoms share the space.", "Our own script averages the atoms' charges, and gives any maximum of the density on a bond between two like atoms of a non-metal or metalloid to those atoms.", "The remaining notes are on the crystal's structure and ground state.", "The gap in r²SCAN+U may be too narrow, but a U on Mo or W can also open a gap in a crystal that is really a metal.", "r²SCAN+U can choose the wrong magnetic order, or give one to a crystal that really has none."], "caution": "The crystal's structure or ground state is in some doubt; see the notes after the results.", "values": {"mean_charges_e": {"Rb": 0.94, "Zn": 1.53, "Mo": 2.17, "F": -0.77}, "mean_basin_volumes_Å3": {"Rb": 29.6, "Zn": 8.4, "Mo": 13.0, "F": 15.4}}, "structure": {"cell": {"a": 7.384, "b": 7.574, "c": 10.726}, "sites": [["Rb", "4e", 0, 0.25, 0.573], ["Zn", "4c", 0.25, 0.25, 0.25], ["Mo", "4a", 0, 0, 0], ["F", "4e", 0, 0.25, 0.3054], ["F", "4e", 0, 0.25, 0.9193], ["F", "16j", 0.2113, 0.0577, 0.1176]], "relaxed_in": "r²SCAN+U (U = 2.7 eV on Mo)", "starting_structure": "a calculated one from the Alexandria database"}, "ground_state": {"method": "r²SCAN+U", "program": "our DFT code", "energy_above_hull_meV_per_atom": 5, "magnetic_order": "ferromagnetic", "kind_of_order_is_decided_in_this_method": false}, "notes_on_the_results": {"notes": ["The basins leave out 4% of the cell, where the density is under 0.001 electrons per bohr³.", "The remaining notes are on the crystal's structure and ground state.", "The magnetic order is undecided, since the lowest states are too close to rank with confidence.", "The gap depends on the order: in r²SCAN+U and on the same k-points, another state, with opposed spins and no net moment, has a gap that is 0.29 eV wider."]}, "run_times": {"this_property": ["Our DFT code, r²SCAN+U single point with Bader charges (18 atoms, 128 k-points, spin-polarised): 23 s on 16 vCPUs (Intel Xeon)."]}}